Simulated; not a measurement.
{"formula": "Y4Pt2Ag", "space_group": "R-3m", "property": "orbital make-up of the electronic states", "method": {"name": "r²SCAN, with Löwdin's projections of the states", "program": "our DFT code", "known_error": "In our tests on 61 crystals, our DFT code and VASP agreed within 0.05 eV on a centre and 1 point on a share nine times in ten, but another choice of orbitals often changes a share by 10 to 60% of itself, and typically moves a centre by 0.1 eV, or by 0.3 for an early metal's d and 0.7 for a metal's p."}, "notes": ["Our DFT code projects the states on free atoms' orbitals, made orthogonal by Löwdin's method, and our own script averages over energy, so counts and shares are approximate.", "A shell's centre is the mean energy of the middle 80% of its filled states, over all its element's atoms, and its marks are the means around their 10% and 90% points. Its count includes its share of the bonds, so a formally empty shell has one too.", "Energies are from the Fermi level, and states are counted down to −12 eV, or −17 for Y 4d. A shell may have gaps between its marks, so its centre is a mean and needn't be a level. Weight in a distant band can pull a mark far out, and the centre too.", "Densities of states are of both spins, and are converged to about 5%, except beside narrow peaks and in dips. Those at the Fermi level are averaged over about 0.1 eV, so beside a steep edge they take in its tail.", "The rest of the states lies in shells that aren't named, such as most elements' outer s, or in no orbital, as between the atoms. Most metals' empty p shells aren't projected on, so their neighbours' counts and shares take in part of that weight.", "The d shell of Y is wide enough to take in part of the neighbours' states, so its weight in the filled states and at the Fermi level can be too high.", "These states are calculated without spin–orbit coupling, which would split Pt 5d."], "structure": {"cell": {"a": 4.944, "c": 24.053}, "sites": [["Y", "6c", 0, 0, 0.1277], ["Y", "6c", 0, 0, 0.3784], ["Pt", "6c", 0, 0, 0.2494], ["Ag", "3a", 0, 0, 0]], "relaxed_in": "r²SCAN", "starting_structure": "a calculated one from the Alexandria database"}, "values": {"filled_shells": {"Y 4d": {"electrons_per_atom": 2.0, "centre_eV": -2.23, "lower_mark_eV": -4.8, "upper_mark_eV": -0.2}, "Pt 5d": {"electrons_per_atom": 9.0, "centre_eV": -3.64, "lower_mark_eV": -4.1, "upper_mark_eV": -3.1}, "Ag 4d": {"electrons_per_atom": 9.7, "centre_eV": -5.5, "lower_mark_eV": -5.7, "upper_mark_eV": -4.5}}, "states_at_the_fermi_level_per_eV_per_atom": 0.66, "mean_states_per_eV_per_atom_in_ranges_from_the_fermi_level": {"−1.5 to 0 eV": 0.51, "−0.3 to 0 eV": 0.8, "0 to 0.3 eV": 0.58, "0 to 1.5 eV": 0.94}, "shares_at_the_fermi_level_percent": {"Y 4d": 64, "Pt 5d": 8, "Ag 4d": 2, "the rest": 27}, "states_at_the_fermi_level_per_eV_per_atom_of_its_element": {"Y 4d": 0.73, "Pt 5d": 0.18, "Ag 4d": 0.086}}, "ground_state": {"method": "r²SCAN", "program": "our DFT code", "energy_above_hull_meV_per_atom": 55, "magnetic_order": "none"}, "notes_on_the_results": {"notes": ["Within 1.5 eV of the Fermi level the density of states, per eV and atom and averaged over about 0.1 eV, is highest (1.23) at +1.10 eV. Within 1.5 eV of the Fermi level it is lowest (0.15) at −1.25 eV."]}, "run_times": {"this_property": ["Our DFT code, r²SCAN single point with density of states (7 atoms, 9×9×9 k-mesh, 16×16×16 k-mesh for the density of states): 25 s on 16 vCPUs (AMD EPYC)."]}}